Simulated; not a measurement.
{"reaction": "IrF5 + H2 → IrHF4 + HF", "what": "Exchange of F in iridium pentafluoride with H2, in the gas", "about": "Each species is calculated as one uncharged molecule in vacuum, in its lowest form found, whatever its form in a real solid, liquid or vapour. Molecules are chosen to fill series, and some have never been made.", "series": ["Exchange of F in MF5 with H2, in the gas", "Exchange of F in IrF5 with a co-reactant, in the gas"], "method": {"program": "The DFT code, in Gaussian basis sets, with all electrons and scalar relativity (X2C).", "structures": "Shapes, conformers and spins were searched with the learned potential OrbMol-v2. The lowest few of each spin were then relaxed in PBE0-D3(BJ), which also gave the harmonic vibrations. That used x2c-TZVPPall on C and H, and the energies' basis on other atoms.", "energies": "Single points on those structures, each with a search for lower electronic states, in x2c-TZVPPall (quadruple zeta from K on) with added diffuse functions, and with no counterpoise correction. Open shells are unrestricted, and so is a singlet where that lowers it. Each species has the spin that is lowest in ωB97M-V, which is the main method. ωB97M(2) is a double hybrid. Its second-order term can fail badly for a partly filled d shell, above all in the first row.", "CCSD(T)": "On restricted Hartree–Fock orbitals, in x2c-TZVPPall, plus MP2's change on going to x2c-QZVPPall with added diffuse functions. Hf to Hg instead have cc-pwCVTZ-PP and cc-pwCVQZ-PP, with core potentials. The valence is correlated, with any shells just under it, and the rest is frozen. It isn't extrapolated to a complete basis.", "thermal_terms": "An ideal gas at 1 bar, of rigid rotors with PBE0-D3(BJ)'s unscaled harmonic vibrations. The entropy of modes under about 100 cm⁻¹ is damped by Grimme's formula. Only one conformer counts, so entropies and free energies of floppy molecules are rough. All the methods share these terms, and the spin–orbit shift.", "charges_and_bond_orders": "Intrinsic charges and spin populations come from the DFT code's own form of intrinsic atomic orbitals, and bond orders are Wiberg–Mayer indices in similar orbitals.", "spin_orbit_coupling": "Its shift is that of self-consistent two-component PBE0, in a triple-zeta basis with spin–orbit core potentials on heavy atoms. A light degenerate radical has its first-order lowering instead, and a free F, Cl or Br atom has its hydride's shift plus that lowering (an atom's from the DFT code's built-in PBE atom)."}, "check_against_measurements": "This reaction counts as unchecked, as the check had too few cases like it. On 30 measured exchange enthalpies (nearly all the mean, per ligand, of replacing all of a centre's halides, methyls or hydrides with HF or water), ωB97M-V is off by a mean of 5 kJ/mol (11%), and passes the marks that were set beforehand.", "check_of_the_search": "Of 139 random reactions that were searched again, with 2.5 times the effort and other random starts, 0 of 263 species and 2 of 32 saddles came out over 4 kJ/mol lower. The largest fall in a barrier was 41 kJ/mol (13%). The reaction enthalpies moved by a mean of 0.1 kJ/mol (0.04%). That leaves out 1 whose repeat hadn't ended.", "doubts": ["Some of these results are doubtful; see the notes after them."], "products_less_reactants": {"enthalpy_at_298_K_kJ_per_mol": {"ωB97M-V": -168.2, "PBE0-D3(BJ)": -167.8, "r²SCAN-D4": -141.5, "ωB97M(2)": -163.0, "CCSD(T)": -179.6}, "agreement": "The 5 values agree on its sign. They span 38 kJ/mol, or 23% of ωB97M-V's.", "its_parts_kJ_per_mol": {"ωB97M-V electronic energy": -187.0, "spin–orbit shift": 8.5, "PBE0-D3(BJ) zero-point energy": 12.4, "heating to 298 K": -2.1}, "PBE0-D3(BJ)_entropy_at_298_K_J_per_mol_K": 16, "ωB97M-V_Gibbs_energy_at_1_bar_kJ_per_mol": {"298 K": -173, "500 K": -176, "700 K": -179}, "D3(BJ)_dispersion's_part_of_PBE0's_value_kJ_per_mol": 0.5}, "barrier": {"path": "One step, in the reactant's spin, in which one molecule of the co-reactant binds to the centre, and passes a hydrogen to the leaving ligand's donor atom. No other mechanism was searched, and one may be faster. Oxidative addition followed by reductive elimination, a common path on a centre with d electrons to spare, wasn't searched.", "search": "It's the lowest found in 16 tries with the learned potential OrbMol-v2, refined in PBE0-D3(BJ). It was followed downhill to both sides in PBE0-D3(BJ) too.", "check_against_measurements": "This kind of step is unchecked, as the check had no such case. A check on 9 measured activation energies (of β-hydride elimination from alkyls of B, Al and Ga, and of the decay of SiH4, Si2H6 and GeH4) missed its marks, as only 5 gave a saddle in PBE0. With ωB97M-V added for such saddles, 9 of the same cases give one, and ωB97M-V is off by a mean of 10 kJ/mol (6.3%), and most on Si2H6, whose saddle lies under its products. Its changes between like molecules are 83% off, and too few are clear for a verdict.", "from_the_separate_reactants_to_the_saddle_without_tunnelling": {"enthalpy_at_298_K_kJ_per_mol": {"ωB97M-V": 4.8, "PBE0-D3(BJ)": -8.7, "r²SCAN-D4": -11.8, "ωB97M(2)": 2.7, "CCSD(T)": 3.5}, "agreement": "The 5 values disagree on its sign. They span 17 kJ/mol, or 344% of ωB97M-V's.", "its_parts_kJ_per_mol": {"ωB97M-V electronic energy": -15.2, "spin–orbit shift": 15.2, "PBE0-D3(BJ) zero-point energy": 14.0, "heating to 298 K": -9.2}, "PBE0-D3(BJ)_entropy_at_298_K_J_per_mol_K": -132, "ωB97M-V_Gibbs_energy_at_1_bar_kJ_per_mol": {"298 K": 44, "500 K": 71, "700 K": 98}, "D3(BJ)_dispersion's_part_of_PBE0's_value_kJ_per_mol": -3.5}, "saddle_in_PBE0-D3(BJ)": {"imaginary_wavenumber_cm⁻¹": 1167, "breaking": [{"bond": "H–H", "length_Å": 1.023, "order": 0.41}, {"bond": "Ir–F", "length_Å": 2.012, "order": 0.4}], "forming": [{"bond": "F–H", "length_Å": 1.296, "order": 0.28}, {"bond": "Ir–H", "length_Å": 1.729, "order": 0.37}], "moving_hydrogen's_intrinsic_charge_e": 0.3, "centre's_intrinsic_charge_e": 2.04, "atoms_Å": "Ir 0.000 0.000 0.000; F -1.184 -1.384 0.438; F -1.017 1.263 0.849; F 1.069 -1.103 -0.994; F -0.703 0.733 -1.737; F 0.843 -0.485 1.577; H 1.050 1.291 -0.470; H 0.359 1.270 -1.224"}}, "rates": {"method": "Transition-state theory for this one path, with no tunnelling or recrossing, for a free precursor molecule in 100 Pa of the co-reactant. It's capped where the step or its reverse would outrun the collisions of hard spheres 5 Å across. Oxidative addition followed by reductive elimination, a common path on a centre with d electrons to spare, wasn't searched. It's the forward rate alone, in the high-pressure limit, so a small molecule at a reactor's pressure can be far slower, and a surface far faster. The rates aren't checked against measurements, and an error of 10 kJ/mol changes one 8-fold at 300 °C. The methods share their entropies, whose error can be tenfold too, and isn't in the spread.", "200 °C": {"log10_of_the_rate_per_s": {"ωB97M-V": 2.6, "PBE0-D3(BJ)": 4.1, "r²SCAN-D4": 4.4, "ωB97M(2)": 2.8, "CCSD(T)": 2.7}, "spread_across_methods_in_powers_of_ten": 1.8, "in_ωB97M-V": {"set_by": "the saddle", "ΔH_kJ_per_mol": 2, "log10_of_the_prefactor_of_exp(−ΔH/RT)_per_s": 2.8}}, "300 °C": {"log10_of_the_rate_per_s": {"ωB97M-V": 2.7, "PBE0-D3(BJ)": 3.9, "r²SCAN-D4": 4.2, "ωB97M(2)": 2.9, "CCSD(T)": 2.8}, "spread_across_methods_in_powers_of_ten": 1.5, "in_ωB97M-V": {"set_by": "the saddle", "ΔH_kJ_per_mol": 1, "log10_of_the_prefactor_of_exp(−ΔH/RT)_per_s": 2.8}}, "400 °C": {"log10_of_the_rate_per_s": {"ωB97M-V": 2.8, "PBE0-D3(BJ)": 3.9, "r²SCAN-D4": 4.1, "ωB97M(2)": 3.0, "CCSD(T)": 2.9}, "spread_across_methods_in_powers_of_ten": 1.3, "in_ωB97M-V": {"set_by": "the saddle", "ΔH_kJ_per_mol": 0, "log10_of_the_prefactor_of_exp(−ΔH/RT)_per_s": 2.8}}}, "species": [{"species": "IrF5", "name": "iridium pentafluoride", "formula": "F5Ir", "spin": "triplet", "⟨S²⟩_in_ωB97M-V": 2.007, "spins_tried": ["singlet", "triplet", "quintet"], "electronic_energies_of_other_low_spins_over_this_one_kJ_per_mol": {"quintet": {"ωB97M-V": 28.1, "PBE0-D3(BJ)": 16.7, "r²SCAN-D4": 2.6, "ωB97M(2)": 34.9}, "broken-symmetry singlet (a mixture of spins, with ⟨S²⟩ = 1.00 in ωB97M-V)": {"ωB97M-V": 27.1, "PBE0-D3(BJ)": 26.5, "r²SCAN-D4": 23.0, "ωB97M(2)": 27.0}}, "starts_relaxed": {"by the learned potential": 54, "by DFT, until clearly higher": 16}, "in_PBE0-D3(BJ)": {"bonds_to_the_centre": [{"ligand": "F", "count": 3, "distances_Å": {"Ir–F": 1.818}, "bond_order": 0.86, "relaxed_force_constant_N_per_m": 552, "ligand's_intrinsic_charge_e": -0.34}, {"ligand": "F", "count": 2, "distances_Å": {"Ir–F": 1.877}, "bond_order": 0.61, "relaxed_force_constant_N_per_m": 464, "ligand's_intrinsic_charge_e": -0.51}], "angles_degrees": {"F–Ir–F": [90, 91, 98, 163, 177]}, "centre's_charge_e": {"intrinsic": 2.22, "Bader": 2.49}, "centre's_intrinsic_spin_population": 1.33, "dipole_moment_D": 1.26, "highest_filled_level_eV": -9.49, "orbital_gap_eV": 3.0, "zero_point_energy_kJ_per_mol": 29.1, "entropy_at_298_K_J_per_mol_K": 371, "strongest_harmonic_infrared_bands_[cm⁻¹,km/mol]": [[225, 13], [254, 12], [684, 208], [724, 208], [746, 16]], "atoms_Å": "Ir 0.000 0.000 0.000; F -1.125 -1.407 0.247; F -1.110 1.123 1.014; F 1.168 -1.052 -1.025; F -0.740 0.660 -1.533; F 1.068 -0.249 1.460"}}, {"species": "H2", "name": "hydrogen", "formula": "H2", "smiles": "[H][H]", "spin": "singlet"}, {"species": "IrHF4", "name": "tetrafluorohydridoiridium", "formula": "HF4Ir", "spin": "triplet", "⟨S²⟩_in_ωB97M-V": 2.008, "spins_tried": ["singlet", "triplet", "quintet"], "electronic_energies_of_other_low_spins_over_this_one_kJ_per_mol": {"broken-symmetry singlet (a mixture of spins, with ⟨S²⟩ = 0.62 in ωB97M-V)": {"ωB97M-V": 9.2, "PBE0-D3(BJ)": 8.1, "r²SCAN-D4": 4.0, "ωB97M(2)": 3.5}}, "starts_relaxed": {"by the learned potential": 42, "by DFT, until clearly higher": 16}, "in_PBE0-D3(BJ)": {"bonds_to_the_centre": [{"ligand": "H", "count": 1, "distances_Å": {"Ir–H": 1.532}, "bond_order": 0.85, "relaxed_force_constant_N_per_m": 357, "ligand's_intrinsic_charge_e": 0.12}, {"ligand": "F", "count": 2, "distances_Å": {"Ir–F": 1.886}, "bond_order": 0.58, "relaxed_force_constant_N_per_m": 439, "ligand's_intrinsic_charge_e": -0.54}, {"ligand": "F", "count": 2, "distances_Å": {"Ir–F": 1.824}, "bond_order": 0.75, "relaxed_force_constant_N_per_m": 534, "ligand's_intrinsic_charge_e": -0.42}], "angles_degrees": {"F–Ir–F": [90, 173, 176], "F–Ir–H": [92, 93]}, "centre's_charge_e": {"intrinsic": 1.8, "Bader": 2.02}, "centre's_intrinsic_spin_population": 1.43, "dipole_moment_D": 0.5, "highest_filled_level_eV": -9.07, "orbital_gap_eV": 2.8, "zero_point_energy_kJ_per_mol": 43.1, "entropy_at_298_K_J_per_mol_K": 344, "strongest_harmonic_infrared_bands_[cm⁻¹,km/mol]": [[218, 12], [242, 12], [670, 215], [731, 196], [2460, 62]], "atoms_Å": "Ir 0.000 0.000 0.000; H -0.229 0.569 -1.404; F -0.131 1.708 0.789; F -1.779 -0.269 0.300; F 1.811 0.189 -0.104; F 0.151 -1.759 -0.663"}}, {"species": "HF", "name": "hydrogen fluoride", "formula": "HF", "smiles": "F", "spin": "singlet"}], "notes_on_the_results": {"doubts": ["IrHF4 has a degenerate ground state, whose spin–orbit lowering (about 19 kJ/mol to first order) is treated only roughly, and may be missed in part or wholly. Every method shares that error.", "In ωB97M-V the broken-symmetry singlet (a mixture of spins, with ⟨S²⟩ = 0.62 in ωB97M-V) of IrHF4 is only 9 kJ/mol higher, which is too little to be sure of its spin."]}, "run_times": ["search over shapes, conformers and spins, with the learned potential OrbMol-v2, 4 runs (2 to 6 atoms): 10 to 44 s each on 4 vCPUs (AMD EPYC).", "PBE0-D3(BJ) relaxations and vibrations, in the DFT code, 4 runs (2 to 6 atoms): 3 to 4,718 s each on 4 vCPUs (AMD EPYC).", "single points in four functionals, with PBE0's charges and bond orders, in the DFT code, 8 runs (2 to 8 atoms): 9 to 245 s each on 4 vCPUs (AMD EPYC).", "PBE0 single points without and with spin–orbit coupling, in the DFT code, 5 runs (2 to 8 atoms): 3 to 48 s each on 4 vCPUs (AMD EPYC).", "CCSD(T) in a triple-zeta basis, and MP2 in a quadruple-zeta one, in the DFT code, 2 runs (6 to 8 atoms): 628 to 656 s each on 16 vCPUs (AMD EPYC).", "CCSD(T) in a triple-zeta basis, and MP2 in a quadruple-zeta one, in the DFT code, 2 runs (2 atoms): 3 s each on 4 vCPUs (AMD EPYC).", "CCSD(T) in a triple-zeta basis, and MP2 in a quadruple-zeta one, in the DFT code (6 atoms): 496 s on 8 vCPUs (AMD EPYC).", "search for the saddle point, with the learned potential OrbMol-v2 (8 atoms): 73 s on 4 vCPUs (AMD EPYC).", "PBE0-D3(BJ) saddle search and vibrations, in the DFT code (8 atoms): 1,081 s on 4 vCPUs (AMD EPYC)."]}